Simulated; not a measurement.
{"formula": "SrHfSiO5", "space_group": "C2/c", "property": "electronic permittivity and Born charges", "method": {"name": "HSE06 perturbation theory, with the ions held, on the structure from r²SCAN", "program": "dft", "known_error": "In our tests of HSE06 on 19 crystals without moments, the electronic permittivity was typically 2% from the measured one, and at worst 35% too low."}, "notes": ["The indices and the reflectance, at normal incidence, hold well below the gap and above the vibrations, and the polarisability is by Clausius and Mossotti's relation. A single permittivity is a mean over directions, and the single index and the reflectance follow from the mean electronic permittivity. The principal indices are listed lowest first, and the birefringence is their spread.", "Tensors have x along a and y in the plane of a and b, and a Born tensor is that of the atom at its site's listed position, with a row for each direction of the field. An element's sites are numbered in the structure's order.", "The structure's stability wasn't tested in HSE06.", "The values leave out spin–orbit coupling.", "The remaining notes are on the crystal's structure and ground state.", "The gap in r²SCAN is typically 20 to 30% too narrow, by our tests."], "structure": {"cell": {"a": 6.871, "b": 9.138, "c": 7.437, "beta": 113.7}, "sites": [["Sr", "4e", 0, 0.334, 0.25], ["Hf", "4a", 0, 0, 0], ["Si", "4e", 0, 0.6833, 0.25], ["O", "4e", 0, 0.0766, 0.25], ["O", "8f", 0.0956, 0.2129, 0.6234], ["O", "8f", 0.1809, 0.4265, 0.9016]], "relaxed_in": "r²SCAN", "starting_structure": "a calculated one from the Alexandria database"}, "values": {"electronic_permittivity": 3.2, "refractive_index": 1.79, "principal_refractive_indices": [1.754, 1.795, 1.817], "birefringence": 0.063, "reflectance_below_the_gap": 0.08, "electronic_polarisability_Å3_per_formula_unit": 10.8, "electronic_permittivity_tensor": [[3.09, 0, -0.05], [0, 3.22, 0], [-0.05, 0, 3.29]], "born_charges_e": [{"site": "Sr", "mean": 2.49, "tensor": [[2.45, 0, 0.11], [0, 2.83, 0], [0.12, 0, 2.21]]}, {"site": "Hf", "mean": 5.24, "tensor": [[4.84, 0.15, -0.6], [0.3, 4.78, 0.24], [-0.23, 0.67, 6.12]]}, {"site": "Si", "mean": 3.43, "tensor": [[3.25, 0, 0.43], [0, 3.76, 0], [-0.14, 0, 3.27]]}, {"site": "O1", "mean": -2.66, "tensor": [[-1.77, 0, 1.27], [0, -2.1, 0], [1.2, 0, -4.12]]}, {"site": "O2", "mean": -2.1, "tensor": [[-1.84, 0.29, 0.18], [0.23, -2.56, -0.66], [0.21, -0.66, -1.91]]}, {"site": "O3", "mean": -2.15, "tensor": [[-2.54, -0.59, -0.78], [-0.62, -2.07, -0.36], [-0.68, -0.38, -1.83]]}]}, "ground_state": {"method": "r²SCAN", "program": "dft", "energy_above_hull_meV_per_atom": 8, "magnetic_order": "none"}, "run_times": {"this_property": ["HSE06 single point (16 atoms, 16 k-points): 17 s on 16 vCPUs (AMD EPYC).", "HSE06 DFPT permittivity and Born charges with their ground state (16 atoms, 16 k-points, further k-points of its own for the field's response): 58 s on 16 vCPUs (AMD EPYC).", "Together these used 20 vCPU-minutes."]}}